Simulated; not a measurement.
{"formula": "Pb2CdO2IBr", "space_group": "Cm", "property": "band gap", "method": {"name": "HSE06, without phonons or spin–orbit coupling, but for the values that name the coupling", "program": "dft", "known_error": "In our tests on ten halides of Tl or Pb, HSE06 without spin–orbit coupling missed the measured gap by 0.3 eV on average, either way."}, "notes": ["HSE06's band edges were sought on its k-mesh, at points where the ground state's bands lie at or near their edges, and where its own levels pointed to a narrower gap. So a place that symmetry doesn't fix is usually taken from those bands, and is only rough.", "The change that spin–orbit coupling makes to the gap is from HSE06 made self-consistent with it.", "In our tests on five halides of Tl or Pb, HSE06's gap with the coupling was 0.4 to 1.0 eV narrower than the measured one.", "Coordinates of k are in the reciprocal axes of the conventional cell."], "structure": {"cell": {"a": 12.45, "b": 3.955, "c": 8.195, "beta": 122.82}, "sites": [["Pb", "2a", 0, 0, 0], ["Pb", "2a", 0.3805, 0, 0.561], ["Cd", "2a", 0.1874, 0, 0.7695], ["O", "2a", -0.0027, 0, 0.716], ["O", "2a", 0.3822, 0, 0.8409], ["I", "2a", 0.765, 0, 0.1035], ["Br", "2a", 0.6232, 0, 0.4781]], "relaxed_in": "r²SCAN+rVV10", "starting_structure": "a calculated one from the Open Quantum Materials Database"}, "values": {"band_gap_eV": 2.98, "gap_type": "indirect", "valence_top_at": "zone-boundary point k = (1, 0, 0)", "conduction_bottom_at": "zone-boundary point k = (1, 0, −0.5)", "least_direct_gap_eV": 3.2, "least_direct_gap_at": "near k = (1.06, 0, −0.27)", "band_gap_with_spin_orbit_eV": 2.69, "least_direct_gap_with_spin_orbit_eV": 2.87}, "ground_state": {"method": "r²SCAN+rVV10", "program": "dft", "energy_above_hull_meV_per_atom": 5, "band_gap_eV": 2.46, "band_gap_with_spin_orbit_eV": 2.22, "magnetic_order": "none"}, "run_times": {"this_property": ["HSE06 single point with band energies, 2 runs (7 atoms): 17 s (24 k-points, bands at 3 k-points) and 42 s (72 k-points, bands at 4 k-points) on 16 vCPUs (Intel Xeon).", "HSE06+SOC single point with band energies (7 atoms, 24 k-points, bands at 3 k-points): 1.7 min on 16 vCPUs (Intel Xeon).", "Together these used 43 vCPU-minutes."]}}